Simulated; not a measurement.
{"formula": "MnGeO4", "space_group": "I4_1md", "property": "band gap", "method": {"name": "HSE06, without phonons or spin–orbit coupling", "program": "dft", "known_error": "In our tests on 44 magnetic insulators of 3d metals, HSE06 missed the measured gap, mostly an edge of absorption, by 0.7 eV on average, and was usually too wide."}, "notes": ["Whether the gap is direct is judged in the zone of the magnetic cell, which is twice as large as the crystal's primitive cell and folds its bands.", "Excitations within a partly filled d shell can absorb light far below this gap.", "The remaining notes are on the crystal's structure and ground state.", "r²SCAN+U can choose the wrong magnetic order, or give one to a crystal that really has none."], "structure": {"cell": {"a": 6.217, "c": 5.774}, "sites": [["Mn", "4a", 0, 0, 0], ["Ge", "4a", 0, 0, 0.4986], ["O", "8b", 0, 0.3058, 0.5012], ["O", "8b", 0, 0.3062, 0.9983]], "relaxed_in": "r²SCAN+U (U = 1.7 eV on Mn)", "starting_structure": "a calculated one from the Alexandria database"}, "values": {"band_gap_eV": 2.55, "gap_type": "indirect", "least_direct_gap_eV": 2.72, "sizes_of_the_largest_moments_within_atomic_spheres_μB": {"Mn": 2.61}}, "ground_state": {"method": "r²SCAN+U", "program": "dft", "energy_above_hull_meV_per_atom": 1, "band_gap_eV": 1.38, "magnetic_order": "antiferromagnetic"}, "run_times": {"this_property": ["HSE06 single point with band energies (24 atoms, 32 k-points, bands at 1 k-point, spin-polarised): 94 s on 16 vCPUs (AMD EPYC)."]}}